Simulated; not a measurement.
{"formula": "PbWO4", "space_group": "P2_1/c", "property": "relaxed structure and formation energy", "method": {"name": "r²SCAN", "program": "dft", "known_error": "On oxides and halides in our tests, it missed measured formation enthalpies by 0.07 eV per atom and volumes by 1% on average. Its competing phases and elements may have used any of our builds. Put on one zero, their energies agreed within 0.13 meV per atom in nine of ten, but about one magnetic run in fifty ended in another state."}, "notes": ["A learned potential took the relaxation's first steps, and DFT finished it. No distortion of lower symmetry was looked for, except any that an order of spins or orbitals brings, so the crystal may be unstable against one.", "The values with spin–orbit coupling rest on a further run, with no atom moved. All the others leave it out. In our tests on four compounds of Pb, formation energies lay 0.12 eV per atom below measured enthalpies on average without the coupling, and 0.03 below with it.", "The hull is built from a list of measured and predicted phases of these elements, in the same method. Most of those were relaxed by a learned potential and then loosely by DFT, which in a few left the potential's cell as it was.", "In our tests the cohesive energies of 22 transition metals missed by 0.4 eV per atom on average, and a compound carries its elements' errors in proportion.", "Without spin–orbit coupling, which lowers free atoms of Tl, Pb, Bi and Po, the cohesive energy is too high.", "A label such as O1 counts that element's sites, in the structure's order.", "The formation energy is relative to fcc Pb, bcc W and O₂ molecules.", "In a wide-gap oxide of Ti, V, Nb, Ta, Mo or W, the gap in r²SCAN is typically 0 to 15% below the measured edge of absorption, by our tests.", "With spin–orbit coupling a gap in r²SCAN is usually too narrow, so it needn't be nearer the real one than the gap without."], "structure": {"cell": {"a": 5.628, "b": 4.973, "c": 13.663, "beta": 107.93}, "sites": [["Pb", "4e", 0.1742, 0.1951, 0.1507], ["W", "4e", 0.3835, 0.2486, 0.4229], ["O", "4e", 0.0889, 0.1135, 0.353], ["O", "4e", 0.2722, 0.5416, 0.4829], ["O", "4e", 0.396, 0.0566, 0.5621], ["O", "4e", 0.4556, 0.1083, 0.814]], "relaxed_in": "r²SCAN", "before_relaxation": {"source": "a measured one from the Crystallography Open Database", "space_group": "P2_1/c", "cell": {"a": 5.561, "b": 4.976, "c": 13.555, "beta": 107.63}, "sites": [["Pb", "4e", 0.1667, 0.194, 0.1496], ["W", "4e", 0.3881, 0.2494, 0.4229], ["O", "4e", 0.1, 0.1148, 0.349], ["O", "4e", 0.271, 0.5515, 0.4837], ["O", "4e", 0.3882, 0.0654, 0.5595], ["O", "4e", 0.4614, 0.1171, 0.8097]]}}, "values": {"formation_energy_eV_per_atom": -2.081, "energy_above_hull_meV_per_atom": 0, "cohesive_energy_eV_per_atom": 5.77, "band_gap_eV": 3.13, "gap_is_direct": false, "least_direct_gap_eV": 3.14, "density_g_per_cm3": 8.31, "volume_Å3_per_atom": 15.16, "magnetic_order": "none", "formation_energy_with_spin_orbit_eV_per_atom": -2.013, "band_gap_with_spin_orbit_eV": 2.98, "least_direct_gap_with_spin_orbit_eV": 3.0, "dimensions_of_bonding": 3, "is_polar": false, "nearest_neighbours_Å": {"W–O": 1.77, "Pb–O": 2.34}, "neighbours": {"Pb": "7 O at 2.34 to 2.98 Å [1 more O at 3.24 Å]", "W": "6 O at 1.77 to 2.23 Å [WO₆ octahedron, uneven bonds, angles 73 to 104°]", "O1": "1 W at 1.77 Å and 2 Pb at 2.55 and 2.98 Å", "O2": "2 W at 1.87 and 2.23 Å (106° apart) and 2 Pb at 2.72 and 2.78 Å", "O3": "2 W at 1.93 and 2.11 Å (107° apart) and 1 Pb at 2.34 Å", "O4": "1 W at 1.80 Å and 2 Pb at 2.50 Å"}, "shortest_distances_of_other_pairs_Å": {"W–W": 3.25, "Pb–W": 3.55}, "lowest_mixture_of_other_formulas": [{"formula": "Pb2WO5", "space_group": "C2/m", "share_of_atoms": 0.667, "formation_energy_eV_per_atom": -1.872, "structure_is_from": "the Materials Project"}, {"formula": "WO3", "space_group": "Pbcn", "share_of_atoms": 0.333, "formation_energy_eV_per_atom": -2.313, "structure_is_from": "the Materials Project"}], "energy_above_that_mixture_meV_per_atom": -62}, "measured": ["Measured at an unlisted temperature: a = 5.561 Å, b = 4.976 Å, c = 13.555 Å and β = 107.63° (Fujita et al., Acta Crystallographica B, 1977; COD 9007617). The relaxed volume is 1.8% larger. In the measured cell, the relaxed fractional coordinates put every atom within 0.10 Å of its measured place.", "The measured optical gap is 3.75 eV, the position of a weak exciton band, at 6 K, from reflection spectra, on a single crystal, taken here to be of the form with space group P2_1/c (Itoh and Fujita, Physical Review B, 2000).", "The measured highest Raman-active phonon that isn't an LO mode is 870 cm⁻¹, by Raman scattering, on a natural sample (quoted by Yang et al., The Canadian Journal of Mineralogy and Petrology, 2023).", "Measured: density 8.46 g/cm³ (raspite, natural mineral, specific gravity).", "Measured: density 8.46 g/cm³ (monoclinic).", "Measured: density 8.52 g/cm³ (monoclinic).", "Measured on PbWO4 (tetragonal, I41/a): formation enthalpy -1121 kJ/mol.", "Measured on PbWO4 (I41/a): formation enthalpy -1121 kJ/mol, or -1.937 eV/atom (298 K, Kubaschewski's thermochemical tables).", "Measured on PbWO4 (tetragonal, I41/a): formation enthalpy -1121.3 kJ/mol (298 K).", "Measured: volume 14.89 Å³/atom (diffraction)."], "notes_on_the_results": {"notes": ["Through its 7 O, Pb shares edges with 1 Pb and 3 W, and corners with 4 Pb and 4 W. Through its 6 O, W shares edges with 3 Pb and 2 W, and corners with 4 Pb.", "Another structure of this formula, a measured one (COD 9009813) in space group I4_1/a, lies 4 meV per atom below the crystal, which counts as a tie, and has nearly the same volume.", "The relaxed crystal is itself among the listed phases, one from the Materials Project, and the Materials Project or the COD lists a sample in its space group.", "No moments survive from a start with parallel spins.", "The band gap is indirect, from the zone-boundary point k = (0.5, 0, 0) to Γ. The least direct gap lies at the zone-boundary point k = (0.5, 0, 0). Here k is in the reciprocal axes of the conventional cell."]}, "run_times": {"relaxation_and_ground_state": ["r²SCAN single point, 3 runs (24 atoms): from 15 s (24 k-points, spin-polarised) to 40 s (100 k-points) on 4 vCPUs, summing to 76 s.", "r²SCAN relaxation (24 atoms, 24 k-points, 8 steps): 22 s on 4 vCPUs (AMD EPYC 9R45).", "r²SCAN single point with band energies (24 atoms, 24 k-points, bands at 71 k-points): 3 s on one H100 GPU.", "r²SCAN single point with band energies (24 atoms, 24 k-points, bands at 10 k-points): 18 s on 4 vCPUs (Intel Xeon 6975P-C).", "r²SCAN+SOC single point with band energies, 2 runs (24 atoms, 18 k-points): 3 s (bands at 13 k-points) and 4 s (with a search for the band edges over many further k-points) on one H100 GPU.", "Together these used 7.7 vCPU-minutes and 10 s of an H100."]}}